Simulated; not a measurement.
{"formula": "KWO2F3", "space_group": "Imma", "property": "relaxed structure and formation energy", "method": {"name": "r²SCAN", "program": "dft", "known_error": "On oxides and halides in our tests, it missed measured formation enthalpies by 0.07 eV per atom and volumes by 1% on average. Its competing phases and elements may have used any of our builds. Put on one zero, their energies agreed within 0.13 meV per atom in nine of ten, but about one magnetic run in fifty ended in another state."}, "notes": ["The values with spin–orbit coupling rest on a further run, with no atom moved. All the others leave it out.", "The hull is built from a list of measured and predicted phases of these elements, in the same method. Most of those were relaxed by a learned potential and then loosely by DFT, which in a few left the potential's cell as it was.", "In our tests the cohesive energies of 22 transition metals missed by 0.4 eV per atom on average, and a compound carries its elements' errors in proportion.", "A label such as F1 counts that element's sites, in the structure's order.", "The formation energy is relative to bcc K, bcc W, O₂ molecules and F₂ molecules.", "Our list of phases has no other structure of this formula, so none was compared.", "In a wide-gap oxide of Ti, V, Nb, Ta, Mo or W, the gap in r²SCAN is typically 0 to 15% below the measured edge of absorption, by our tests.", "With spin–orbit coupling a gap in r²SCAN is usually too narrow, so it needn't be nearer the real one than the gap without."], "structure": {"cell": {"a": 5.522, "b": 6.3, "c": 13.047}, "sites": [["K", "4e", 0, 0.25, 0.6316], ["W", "4e", 0, 0.25, 0.1244], ["O", "8i", 0.2412, 0.25, 0.0416], ["F", "4c", 0.25, 0.25, 0.25], ["F", "8h", 0, 0.0426, 0.838]], "relaxed_in": "r²SCAN", "before_relaxation": {"source": "a calculated one, made by putting other elements into a structure from the Materials Project or the Crystallography Open Database and relaxing it with the learned potential PET-OMat", "space_group": "Imma", "cell": {"a": 5.62, "b": 6.479, "c": 13.756}, "sites": [["K", "4e", 0, 0.25, 0.6162], ["W", "4e", 0, 0.25, 0.1296], ["O", "8i", 0.2423, 0.25, 0.0489], ["F", "4c", 0.25, 0.25, 0.25], ["F", "8h", 0, 0.0417, 0.8372]]}}, "values": {"formation_energy_eV_per_atom": -2.772, "energy_above_hull_meV_per_atom": 18, "cohesive_energy_eV_per_atom": 5.22, "band_gap_eV": 4.58, "gap_is_direct": false, "least_direct_gap_eV": 4.59, "density_g_per_cm3": 4.56, "volume_Å3_per_atom": 16.21, "magnetic_order": "none", "formation_energy_with_spin_orbit_eV_per_atom": -2.763, "band_gap_with_spin_orbit_eV": 4.44, "least_direct_gap_with_spin_orbit_eV": 4.46, "dimensions_of_bonding": 3, "is_polar": false, "nearest_neighbours_Å": {"W–O": 1.72, "W–F": 1.91, "K–O": 2.67}, "neighbours": {"K": "2 O at 2.67 Å (65° apart) and 6 F (2 at 2.99 and 4 at 3.08 Å)", "W": "2 O at 1.72 Å (102° apart) and 4 F (2 at 1.91 and 2 at 2.14 Å) [WO₂F₄ octahedron, uneven bonds, angles 79 to 102°]", "O": "1 W at 1.72 Å and 1 K at 2.67 Å", "F1": "2 W at 2.14 Å (180° apart)", "F2": "1 W at 1.91 Å and 3 K (1 at 2.99 and 2 at 3.08 Å)"}, "lowest_mixture_of_other_formulas": [{"formula": "K2WO2F4", "space_group": "Pbcn", "share_of_atoms": 0.429, "formation_energy_eV_per_atom": -2.869, "structure_is_by_analogy": true}, {"formula": "KWOF5", "space_group": "Cm", "share_of_atoms": 0.381, "formation_energy_eV_per_atom": -2.94, "structure_is_from": "our own calculations"}, {"formula": "WO3", "space_group": "Pbcn", "share_of_atoms": 0.191, "formation_energy_eV_per_atom": -2.313, "structure_is_from": "the Materials Project"}], "energy_above_that_mixture_meV_per_atom": 18}, "notes_on_the_results": {"notes": ["DFT reaches this structure both by itself and after a learned potential has taken the relaxation's first steps. No distortion of lower symmetry was looked for, except any that an order of spins or orbitals brings, so the crystal may be unstable against one.", "Through its 2 O and 4 F, W shares corners with 2 W (W–F–W 180°). That count leaves out K.", "The relaxed crystal is itself among the listed phases, one from OQMD.", "No moments survive from a start with parallel spins.", "The band gap is indirect, from the zone-boundary point k = (0, 0, 1) to a point near k = (0, 0.39, 0). The least direct gap lies at a point near k = (0, 0.4, 0). Here k is in the reciprocal axes of the conventional cell."]}, "run_times": {"relaxation_and_ground_state": ["The learned potential PET-MAD, first guess at the structure, which DFT may not use (14 atoms): 15 s on 4 vCPUs (AMD EPYC).", "r²SCAN single point, 4 runs (14 atoms): from 15 s (160 k-points) to 20 s (48 k-points, spin-polarised) on 4 vCPUs (Intel Xeon), summing to 71 s.", "r²SCAN relaxation, 2 runs (14 atoms, 7 steps): 22 s (32 k-points) and 26 s (48 k-points) on 4 vCPUs (Intel Xeon).", "r²SCAN single point with band energies, 2 runs (14 atoms, 48 k-points): 19 s (bands at 62 k-points) and 27 s (bands at 20 k-points) on 4 vCPUs (Intel Xeon).", "r²SCAN+SOC single point with band energies, 2 runs (14 atoms, 32 k-points): 5 s (bands at 10 k-points) and 16 s (with a search for the band edges over many further k-points) on 16 vCPUs.", "Together these used 18 vCPU-minutes."]}}